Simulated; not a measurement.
{"formula": "Y2RuPt", "space_group": "P4/mmm", "property": "plasma frequency and Fermi velocity", "method": {"name": "r²SCAN", "program": "The DFT code and BoltzTraP2 26.3.1", "known_error": "In our tests on 28 metals, its plasma frequencies missed the measured ones by 13% in the median and were mostly too high, most of all in the magnets Fe and FeSn, at 1.7 and 2.6 times the measured."}, "notes": ["BoltzTraP2 interpolated the bands from 3990 irreducible k-points. The sums over the Fermi surface are at 300 K, without spin–orbit coupling. The plasma frequency is Drude's, unscreened. All electrons are taken to have one mean free path λ, which isn't calculated. Correlations that make electrons heavier are left out."], "caution": "The crystal's structure or ground state is in some doubt; see the notes after the results.", "structure": {"cell": {"a": 4.817, "c": 3.494}, "sites": [["Y", "2e", 0, 0.5, 0.5], ["Ru", "1a", 0, 0, 0], ["Pt", "1c", 0.5, 0.5, 0]], "relaxed_in": "r²SCAN", "starting_structure": "a calculated one from the Alexandria database"}, "values": {"plasma_frequency_eV": 4.83, "rms_fermi_velocity_1e5_m_per_s": 7.22, "resistivity_times_mean_free_path_1e-16_ohm_m2": 15.8, "lowest_plasma_frequency_eV": 4.55, "highest_plasma_frequency_eV": 5.36, "resistivity_times_mean_free_path_along_best_axis_1e-16_ohm_m2": 14.2, "resistivity_times_mean_free_path_along_worst_axis_1e-16_ohm_m2": 16.8}, "ground_state": {"method": "r²SCAN", "program": "dft", "energy_above_hull_meV_per_atom": 32, "magnetic_order": "none"}, "notes_on_the_results": {"notes": ["The plasma frequency is 4.55 eV in the ab plane and 5.36 along c, with a root mean square of 4.83. On their own k-mesh, these sums have 0.35 states per eV and atom at the Fermi level.", "The resistivity times λ is 16.8 × 10⁻¹⁶ Ω m² in the ab plane and 14.2 along c, with a harmonic mean of 15.8.", "The remaining notes are on the crystal's structure and ground state.", "The crystal lies 32 meV per atom above another structure of this formula, one from Alexandria in space group P4/mmm too but with its atoms arranged differently."]}, "run_times": {"this_property": ["r²SCAN single point with band energies, 7 runs (4 atoms, 512 k-points): from 8 s (bands at 100 k-points) to 35 s (bands at 320 k-points) on 4 vCPUs, summing to 2.5 min.", "r²SCAN single point with band energies, 3 runs (4 atoms, 512 k-points): from 8 s (bands at 1,995 k-points) to 14 s (bands at 1,485 k-points) on 16 vCPUs, summing to 31 s.", "BoltzTraP2, band interpolation and Boltzmann transport, 4 runs (4 atoms, 5 bands): from 9 s (100 irreducible k-points) to 29 s (1,485 irreducible k-points) on 4 vCPUs (AMD EPYC), summing to 61 s.", "BoltzTraP2, band interpolation and Boltzmann transport (4 atoms, 5 bands, 3,990 irreducible k-points): 2.6 min on 32 vCPUs (AMD EPYC).", "Together these used 1.7 vCPU-hours."]}}